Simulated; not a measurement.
{"film": "amorphous In–Ga–Zn oxide (In:Ga:Zn = 1:1:2)", "defect": "an oxygen vacancy", "method": "Plane-wave PAW DFT in VASP 6.6.1, with the potentials In_d, Ga_d_GW, Zn, O and H, at 450 eV, in a periodic amorphous cell of about 72 metal atoms, made self-consistent at the one k-point (¼, ¼, ¼). Each run begins with a rough one in PBEsol, which in a charged cell gives a BRMIX warning, as it starts from neutral atoms. Every run is a single point at a structure that r²SCAN relaxed in our DFT code, in a cell that a learned potential had quenched. A defect's structure is a minimum from a search about one site. It needn't be the lowest there, nor its charge the stable one. The cell has one defect for about 100 O, and a uniform background cancels any charge. Its O are matched to the perfect film's by the least movement, which also names any vacant site, and a distance from the defect is from the nearest of that site and its H. r²SCAN and LAK are meta-GGAs, and HSE06 is a screened hybrid. A shift is a core electron's binding energy, as XPS sees it, less its element's mean in the perfect cell. An initial-state shift has no hole, and is that of the depth of r²SCAN's 1s level, for the metals too. A shift with the hole comes from the cost in total energy of taking an electron from one atom's O 1s, In 3d, Ga 2p or Zn 2p shell and out of the cell, while the valence electrons relax, without spin, and the atoms and the other core electrons are held. That cost less the 1s level's depth is set against its mean over eight O, or two atoms of that metal, drawn at random from the perfect cell, and the difference is added to the initial-state shift. A defect's cell is aligned with the perfect one on the levels of the half of the atoms that lie furthest from the defect. The atoms described are any hydroxyl's O, the nearest metal to any H on metal and, where electrons are trapped, the nearby metal or pair of metals whose spheres gain most s electrons in r²SCAN. Beside an H, those must also match the metals that hold the electrons in our DFT code. If that leaves no O or no metal, the most changed one is added, which is that within 4 Å whose 1s level the defect moves most, up or down. In, Ga and Zn count as bonded to O within 2.65, 2.35 and 2.5 Å, and to H within 2.45, 2.2 and 2.25, and H to O within 1.3.", "film's_making": "The film is modelled by 8 cubic, periodic and stoichiometric cells of 162 atoms, with no surface and no hydrogen of their own. A learned potential cooled each from a melt, at 30 K/ps from 1,900 to 700 K, at no pressure. Most compositions were cooled more slowly, but those like this one then tend to crystallise. r²SCAN relaxed the cells to zero pressure, though a cube keeps a shear stress of about 1 GPa, and aged them: it put a vacancy (neutral, and +2) or a proton at each O, or a hydride beside each metal atom, relaxed, undid that and relaxed again, and kept any form that was over 0.04 eV lower with no O–O or metal–metal bond. A wider search can still find lower ones. A sputtered or ALD film isn't made so, and its structure may differ.", "known_errors": "An initial-state shift can have the wrong sign beside a defect: in our first 450 or so defects, r²SCAN's hole added 0.4 to 1.0 eV at a hydroxyl, and took 0.3 to 1.0 eV from a metal with trapped electrons, 0.2 ± 0.1 from a hydride's metal and 0.1 ± 0.2 from an O beside a vacancy. Beside a charged defect that was alone, with no free carriers, the shifts would be roughly 0.2 eV higher for each positive charge and lower for each negative one, which can be 100% of them, and that isn't added. The few drawn atoms leave the zero of the shifts with a hole unsure by about 0.04 eV, or 8% of a shift of 0.5 eV. In five defects' cells, a cutoff of 600 eV or four k-points moved r²SCAN's shifts by at most 0.01 eV, or 2% of their mean size. Between gases, such shifts were within about 5% of those of PySCF with all electrons, though each metal had only two or three gases. No larger cell was tried, and no second code has repeated a film.", "lab_check": "Against hydroxyls' measured O 1s shifts in eight crystalline hydroxides and oxyhydroxides, r²SCAN's were 14% (0.16 eV) off on average, mostly too small, which passes our bar of 25%. LAK's and HSE06's were 12% off. In amorphous InGaZnO₄, ZnGa₂O₄ and ZnAl₂O₄, seven separations of O 1s from a metal's line, less the same in that metal's own oxide, were 92% (0.23 eV) off in r²SCAN, which misses that bar, though the sources themselves scatter by 0.1 to 0.3 eV. The shifts of metal–metal bonds in GaSe and InSe had the right sign and were 33% too small, but are too few for a test. No shift at a vacancy or a hydride was checked.", "series": "XPS shifts: oxygen vacancies in amorphous In–Ga–Zn oxide (In:Ga:Zn = 1:1:2)", "cell": {"name": "cell 2, site 126", "atoms_with_no_defect": "In18 Ga18 Zn36 O90", "side_Å": 12.79, "film's_density_g/cm³": 5.67}, "charge": "0", "metals_about_the_vacant_site_in_the_perfect_film": "In3Zn", "atoms_within_4_Å_of_the_defect_or_described_below,_by_their_numbers_in_this_cell,_xyz_in_Å": "the vacant site: 0.00 0.00 0.00; In 3: 0.83 -0.78 -1.40; Zn 58: 1.25 -0.68 1.14; In 2: -2.01 -0.51 0.71; O 96: -0.63 0.31 -2.55; O 94: -2.03 1.72 -0.04; O 137: 0.64 0.17 2.74; In 17: -0.90 2.22 -1.64; O 119: -2.28 -1.62 -1.08; O 77: 3.11 -0.40 0.73; O 122: 2.28 0.50 -2.28; O 131: 0.51 -3.19 -0.88; O 144: 1.10 2.93 -1.33; O 102: 1.34 -2.63 1.89; O 80: -1.94 -2.30 2.06; O 132: -2.67 0.49 2.46; Zn 64: -1.92 -0.97 -3.00; Zn 41: -1.70 3.29 1.37; O 121: 1.66 -1.92 -3.08", "atoms": [{"line": "O 1s of atom 102", "is": "the most changed O within 4 Å", "neighbours_(and_how_many_O_each_metal_has)": "Ga at 1.86 Å (4 O), Zn at 2.09 Å (3 O), In at 2.12 Å (6 O), Zn at 2.13 Å (4 O)", "from_the_defect_Å": 3.5, "in_the_perfect_film": "Ga at 1.87 Å (4 O), Zn at 1.99 Å (3 O), Zn at 2.14 Å (4 O), In at 2.17 Å (6 O)", "moved_from_there_Å": 0.07, "initial-state_shift_in_r²SCAN_eV": 0.16, "of_which_the_change_from_the_perfect_film_eV": -0.47, "shift_with_the_hole_eV": {"r²SCAN": 0.09, "LAK": 0.07, "HSE06": 0.08}}, {"line": "In 3d of atom 3", "is": "a metal with a share of the trapped electrons", "neighbours": "O at 2.12, 2.16, 2.19 and 2.48 Å; nearest metal Zn at 2.58 Å", "from_the_defect_Å": 1.81, "in_the_perfect_film": "O at 2.08, 2.10, 2.12, 2.12 and 2.13 Å; nearest metal Zn at 3.04 Å", "moved_from_there_Å": 0.36, "s_electrons_gained_in_r²SCAN": 0.13, "initial-state_shift_in_r²SCAN_eV": 0.48, "of_which_the_change_from_the_perfect_film_eV": 0.26, "shift_with_the_hole_eV": {"r²SCAN": -0.14, "LAK": -0.12, "HSE06": -0.16}}], "other_atoms_within_4_Å": {"columns": "the atom (and its neighbours), its distance from the defect in Å, its initial-state shift in r²SCAN, and the change in that from the perfect film, in eV", "rows": ["Zn 58 (3 O, was 4 O) 1.82 0.70 0.62", "In 2 (5 O, was 6 O) 2.19 0.63 0.39", "O 96 (In2Zn2) 2.64 0.50 0.10", "O 94 (In2Zn2) 2.66 0.67 0.42", "O 137 (In3Zn) 2.82 -0.13 0.08", "In 17 (4 O, was 5 O) 2.91 0.85 0.45", "O 119 (In3Zn) 3.00 0.50 0.17", "O 77 (GaZn2, was InGaZn2) 3.22 -0.13 -0.40", "O 122 (In3) 3.26 -0.26 0.02", "O 131 (In2GaZn, was In2Ga) 3.34 0.29 -0.01", "O 144 (In2Ga, was In3Ga) 3.40 0.61 -0.10", "O 80 (In2Zn2) 3.65 -0.06 -0.03", "O 132 (In2Zn2) 3.66 0.08 0.09", "Zn 64 (4 O) 3.69 0.80 0.01", "Zn 41 (4 O) 3.95 0.14 0.09", "O 121 (In2GaZn) 3.99 0.04 -0.15"]}, "initial-state_shifts_in_r²SCAN_of_the_cell's_89_O": {"mean_change_from_the_perfect_film_of_the_12_within_4_Å_eV": -0.02, "greatest_eV": {"here": 0.92, "at_the_same_sites_in_the_perfect_film": 0.83}, "number_over_+0.8_eV": {"here": 2, "at_the_same_sites_in_the_perfect_film": 2}}, "mean_seconds_for_one_hole_on_16_vCPUs,_with_the_last_two_starting_from_r²SCAN's_orbitals": {"the start in PBEsol": 148, "r²SCAN": 244, "LAK": 348, "HSE06": 1908}, "run_times": ["r²SCAN ground state, with core levels and field gradients, in VASP, 2 runs (161 to 162 atoms): 608 to 943 s each on 16 vCPUs (AMD EPYC).", "single points with a core hole in r²SCAN, then LAK, then HSE06, in VASP, 2 runs (161 atoms): 2,092 to 3,211 s each on 16 vCPUs (AMD EPYC).", "LAK ground state, with core levels and field gradients, in VASP (161 atoms): 612 s on 16 vCPUs (Intel Xeon).", "HSE06 ground state, with core levels and field gradients, in VASP (161 atoms): 3,218 s on 16 vCPUs (AMD EPYC)."]}